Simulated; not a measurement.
{"formula": "Rb2Pb2O3", "space_group": "I2_13", "property": "band gap", "method": {"name": "HSE06, without phonons or spin–orbit coupling, but for the values that name the coupling", "program": "dft", "known_error": "In our tests on 56 compounds of Tl, Pb or Bi, HSE06 without spin–orbit coupling missed the measured gap by 0.5 eV on average, and was usually too wide."}, "notes": ["HSE06's band edges were sought on its k-mesh, at points where the ground state's bands lie at or near their edges, and where its own levels pointed to a narrower gap. So a place that symmetry doesn't fix is usually taken from those bands, and is only rough.", "The change that spin–orbit coupling makes to the gap is from HSE06 made self-consistent with it.", "In our tests on 16 gaps under 4 eV, HSE06 with the coupling was 0.2 eV narrower than measured on average, and it can be 1 eV narrower in an ionic crystal.", "Coordinates of k are in the reciprocal axes of the conventional cell."], "caution": "The crystal's structure or ground state is in some doubt; see the notes after the results.", "values": {"band_gap_eV": 2.55, "gap_type": "indirect", "valence_top_at": "H", "conduction_bottom_at": "near k = (0.8, 0, 0)", "least_direct_gap_eV": 2.58, "least_direct_gap_at": "H", "band_gap_with_spin_orbit_eV": 1.88, "gap_type_with_spin_orbit": "indirect, but nearly direct", "least_direct_gap_with_spin_orbit_eV": 1.9}, "structure": {"cell": {"a": 8.766}, "sites": [["Rb", "8a", 0.0157, 0.0157, 0.0157], ["Pb", "8a", 0.2475, 0.2475, 0.2475], ["O", "12b", 0.2724, 0, 0.25]], "relaxed_in": "r²SCAN", "starting_structure": "a calculated one from the Materials Project"}, "ground_state": {"method": "r²SCAN", "program": "dft", "energy_above_hull_meV_per_atom": 0, "band_gap_eV": 2.15, "band_gap_with_spin_orbit_eV": 1.5, "magnetic_order": "none"}, "notes_on_the_results": {"notes": ["At their nearest, the two edges' k-points lie 0.14 Å⁻¹ apart.", "The remaining notes are on the crystal's structure and ground state.", "Learned potentials relaxed some other structures of this formula and put them higher, and DFT didn't calculate them, so one may still be lower."]}, "run_times": {"this_property": ["HSE06 single point with band energies, 2 runs (14 atoms, 3×3×3 k-mesh, bands at 3 k-points): 18 to 19 s each on 16 vCPUs (AMD EPYC).", "HSE06+SOC single point with band energies (14 atoms, 3×3×3 k-mesh, bands at 3 k-points): 1.9 min on 32 vCPUs (Intel Xeon).", "Together these used 69 vCPU-minutes."]}}